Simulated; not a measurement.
{"formula": "Hf4NiZn3", "space_group": "P4/mmm", "property": "orbital make-up of the electronic states", "method": {"name": "r²SCAN, with Löwdin's projections of the states", "program": "our DFT code", "known_error": "In our tests on 61 crystals, our DFT code and VASP agreed within 0.05 eV on a centre and 1 point on a share nine times in ten, but another choice of orbitals often changes a share by 10 to 60% of itself, and typically moves a centre by 0.1 eV, or by 0.3 for an early metal's d and 0.7 for a metal's p."}, "notes": ["Our DFT code projects the states on free atoms' orbitals, made orthogonal by Löwdin's method, and our own script averages over energy, so counts and shares are approximate.", "A shell's centre is the mean energy of the middle 80% of its filled states, over all its element's atoms, and its marks are the means around their 10% and 90% points. Its count includes its share of the bonds, so a formally empty shell has one too.", "In our tests against measurement (in arXiv:1505.05245 and arXiv:2007.11150), r²SCAN put the d states of Zn and Cd 1.6 to 3.2 eV too high.", "Energies are from the Fermi level, and states are counted down to −12 eV, or −17 for Hf 5d and Zn 3d. A shell may have gaps between its marks, so its centre is a mean and needn't be a level. Weight in a distant band can pull a mark far out, and the centre too.", "Densities of states are of both spins, and are converged to about 5%, except beside narrow peaks and in dips. Those at the Fermi level are averaged over about 0.1 eV, so beside a steep edge they take in its tail.", "The rest of the states lies in shells that aren't named, such as most elements' outer s, or in no orbital, as between the atoms. Most metals' empty p shells aren't projected on, so their neighbours' counts and shares take in part of that weight.", "These states are calculated without spin–orbit coupling, which would split Hf 5d.", "The remaining notes are on the crystal's structure and ground state.", "r²SCAN can give a metal moments that are too large, or that the real one lacks, and can choose the wrong order."], "caution": "The crystal's structure or ground state is in some doubt; see the notes after the results.", "structure": {"cell": {"a": 3.245, "c": 13.074}, "sites": [["Hf", "2g", 0, 0, 0.1173], ["Hf", "2g", 0, 0, 0.3724], ["Ni", "1c", 0.5, 0.5, 0], ["Zn", "1d", 0.5, 0.5, 0.5], ["Zn", "2h", 0.5, 0.5, 0.2455]], "relaxed_in": "r²SCAN", "starting_structure": "a calculated one from the Alexandria database"}, "values": {"filled_shells": {"Hf 5d": {"electrons_per_atom": 3.5, "centre_eV": -2.13, "lower_mark_eV": -5.3, "upper_mark_eV": -0.4}, "Ni 3d": {"electrons_per_atom": 8.8, "centre_eV": -2.35, "lower_mark_eV": -3.3, "upper_mark_eV": -1.0}, "Zn 3d": {"electrons_per_atom": 9.9, "centre_eV": -7.46, "lower_mark_eV": -7.6, "upper_mark_eV": -7.2}}, "states_at_the_fermi_level_per_eV_per_atom": 0.5, "mean_states_per_eV_per_atom_in_ranges_from_the_fermi_level": {"−1.5 to 0 eV": 0.72, "−0.3 to 0 eV": 0.74, "0 to 0.3 eV": 0.39, "0 to 1.5 eV": 0.64}, "shares_at_the_fermi_level_percent": {"Hf 5d": 69, "Ni 3d": 15, "Zn 3d": 1, "the rest": 15}, "states_at_the_fermi_level_per_eV_per_atom_of_its_element": {"Hf 5d": 0.69, "Ni 3d": 0.6, "Zn 3d": 0.01}}, "ground_state": {"method": "r²SCAN", "program": "our DFT code", "energy_above_hull_meV_per_atom": 55, "magnetic_order": "antiferromagnetic", "kind_of_order_is_decided_in_this_method": false}, "notes_on_the_results": {"notes": ["Within 1.5 eV of the Fermi level the density of states, per eV and atom and averaged over about 0.1 eV, is highest (0.95) at −0.60 eV. Within 1.5 eV of the Fermi level it is lowest (0.36) at +0.15 eV.", "The remaining notes are on the crystal's structure and ground state.", "The magnetic order is undecided, since the lowest states are too close to rank with confidence."]}, "run_times": {"this_property": ["Our DFT code, r²SCAN single point with density of states (16 atoms, 363 k-points, 1,200-point k-mesh for the density of states, spin-polarised): 87 s on 16 vCPUs (AMD EPYC)."]}}